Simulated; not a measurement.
{"formula": "Sr2Cu2ThSe5", "space_group": "C2/m", "property": "Bader charges", "method": {"name": "r²SCAN+rVV10, with Bader's analysis of the density", "program": "our DFT code", "known_error": "In our tests on over 100 crystals, our DFT code's and VASP's mean charges of an element differed by 0.01 e in the median, and by about 0.3 e at most, in perchlorates, where our DFT code's match a calculation with all the electrons."}, "notes": ["Sites are numbered by element in the order of the structure's list, and are given only where an element's atoms differ by 0.05 e or more.", "A Bader charge is not an oxidation state: in a salt it's usually smaller, and in an alloy it also counts how the atoms share the space.", "Our own script averages the atoms' charges, and gives any maximum of the density on a bond between two like atoms of a non-metal or metalloid to those atoms.", "The values leave out spin–orbit coupling.", "The remaining notes are on the crystal's structure and ground state.", "r²SCAN+rVV10 puts Cu's and Ag's filled d levels too high, so such a compound's gap is typically 0.6 to 1.1 eV too narrow, and can close."], "values": {"mean_charges_e": {"Sr": 1.53, "Cu": 0.31, "Th": 2.16, "Se": -1.17}, "charges_of_unlike_sites_e": {"Se1": -1.24, "Se2": -1.13, "Se3": -1.17}, "mean_basin_volumes_Å3": {"Sr": 19.4, "Cu": 14.4, "Th": 21.2, "Se": 31.5}}, "structure": {"cell": {"a": 13.58, "b": 4.166, "c": 9.641, "beta": 115.27}, "sites": [["Sr", "4i", 0.1703, 0, 0.687], ["Cu", "4i", 0.444, 0, 0.7086], ["Th", "2a", 0, 0, 0], ["Se", "2d", 0, 0.5, 0.5], ["Se", "4i", 0.159, 0, 0.3173], ["Se", "4i", 0.3769, 0, 0.0724]], "relaxed_in": "r²SCAN+rVV10", "starting_structure": "a calculated one, made by putting other elements into a structure from the Materials Project or the Crystallography Open Database and relaxing it with the learned potential PET-OMat"}, "ground_state": {"method": "r²SCAN+rVV10", "program": "our DFT code", "energy_above_hull_meV_per_atom": 7, "magnetic_order": "none"}, "run_times": {"this_property": ["Our DFT code, r²SCAN+rVV10 single point with Bader charges (10 atoms, 144 k-points): 48 s on 4 vCPUs (Intel Xeon)."]}}